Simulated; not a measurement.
{"formula": "EuRu2Si2", "space_group": "I4/mmm", "property": "Raman spectrum", "method": {"name": "harmonic modes at Γ, from force constants by displacements in r²SCAN", "program": "The DFT code, with our own scripts for the modes and their symmetries", "known_error": "In our tests on 8 metals, half of 23 measured Raman lines were met within 2.1%, but three were 13 to 15% off."}, "notes": ["Only a few kinds of bond are examined in naming a mode's motion, so it may also stretch others.", "The lines' areas aren't calculated.", "Scattering by magnons is left out.", "The k-points can move a metal's low modes far: in our tests a denser mesh raised one by half in one metal, and made a large imaginary one real in another.", "The remaining notes are on the crystal's structure and ground state.", "r²SCAN puts Eu's filled 4f levels too high, which narrows the gap of a compound of divalent Eu or closes it, and its volume can be 5% too small. It also binds trivalent Eu too weakly, by about 0.6 eV for each Eu atom beyond its usual error, in our test against measurement.", "r²SCAN can choose the wrong magnetic order in a metal."], "caution": "Some of these results are doubtful; see the notes after them.", "values": {"lines_allowed_by_symmetry": 4, "strongest_line_cm-1": null, "strongest_line_percent_of_area": null, "strongest_line_efficiency_1e-9_per_cm_per_sr": null, "total_efficiency_1e-9_per_cm_per_sr": null, "lines": [{"frequency_cm-1": 186, "symmetry": "B1g", "kinetic_energy_and_motion": "Ru 100%"}, {"frequency_cm-1": 200, "symmetry": "Eg", "kinetic_energy_and_motion": "Ru 81%, Si 19%"}, {"frequency_cm-1": 320, "symmetry": "A1g", "kinetic_energy_and_motion": "Si 100%"}, {"frequency_cm-1": 397, "symmetry": "Eg", "kinetic_energy_and_motion": "Si 81%, Ru 19%; stretches Ru–Si"}], "optical_modes_by_where_symmetry_allows_them": {"Raman": "A1g + B1g + 2Eg", "infrared": "2A2u + 2Eu"}}, "structure": {"cell": {"a": 4.206, "c": 9.829}, "sites": [["Eu", "2a", 0, 0, 0], ["Ru", "4d", 0, 0.5, 0.25], ["Si", "4e", 0, 0, 0.3604]], "relaxed_in": "r²SCAN", "starting_structure": "a calculated one from the Materials Project"}, "ground_state": {"method": "r²SCAN", "program": "dft", "energy_above_hull_meV_per_atom": 0, "magnetic_order": "ferromagnetic"}, "notes_on_the_results": {"notes": ["In r²SCAN the crystal has no gap, so any laser would be in resonance.", "A separate calculation of its harmonic spectrum, by frozen waves, found no imaginary mode at its own wavevectors."]}, "run_times": {"this_property": ["r²SCAN finite-difference Γ-point phonons with their ground state (5 atoms, 1,125 k-points, spin-polarised): 3.8 min on 16 vCPUs (Intel Xeon)."]}}